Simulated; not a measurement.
{"formula": "Na2UO4", "space_group": "Pbam", "property": "vacancy", "of": {"defect": "O vacancy", "site": ["O", "4h", 0.1459, 0.8216, 0.5], "charge": 0}, "method": {"name": "r²SCAN supercell, relaxed in a fixed cell", "program": "dft", "known_error": "In 25 pure metals the vacancy's energy was 0.3 eV from the measured one on average and up to 1.1 eV off, and O's in twelve oxides 0.8 eV and up to 1.9; no alloy or metallic compound was checked, and of magnetic compounds only two oxides, whose O vacancies were 0.3 and 0.9 eV too high."}, "notes": ["It is in a supercell of 84 atoms that repeats every 11.2 Å.", "In the compound the chemical potential of O is at most its element's, and wherever it is lower, the vacancy costs less by as much.", "Only the neutral defect was calculated, though in a crystal with a gap a charged one may cost less.", "An element's sites are numbered in the order in which the structure lists them.", "The values leave out spin–orbit coupling.", "The remaining notes are on the crystal's structure and ground state.", "Where empty 5f levels set the gap, that in r²SCAN can be far narrower than a hybrid functional's, and we haven't tested it against measurement.", "With spin–orbit coupling a gap in r²SCAN is usually too narrow, so it needn't be nearer the real one than the gap without."], "caution": "Some of these results are doubtful; see the notes after them.", "values": {"formation_energy_with_its_atom_put_in_its_element_eV": 4.37, "the_same_with_no_atom_moved_eV": 4.88, "element_as": "O₂ molecules", "change_of_net_moment_muB": 2.0}, "structure": {"cell": {"a": 5.686, "b": 9.694, "c": 3.51}, "sites": [["Na", "4g", 0.0582, 0.3158, 0], ["U", "2b", 0, 0, 0.5], ["O", "4g", 0.211, 0.0543, 0], ["O", "4h", 0.1459, 0.8216, 0.5]], "relaxed_in": "r²SCAN", "starting_structure": "a calculated one from the Materials Project"}, "ground_state": {"method": "r²SCAN", "program": "dft", "energy_above_hull_meV_per_atom": 0, "magnetic_order": "none"}, "notes_on_the_results": {"notes": ["Those differ slightly, which adds to the error of any difference between the runs, and can by itself fail a check.", "Of the sites that DFT relaxed, the cheapest is O2.", "Relaxing moves the nearest atom, U, by 0.02 Å outwards.", "The crystal's gap in r²SCAN is 2.13 eV, and the vacancy leaves 1.0 electrons in it, about 1.5 eV above the valence band, and 1.0 electrons in levels about 0.1 eV under the conduction band. In so small a cell, the vacancy's energy can lie 0.5 eV from a lone one's.", "A learned potential (PET-OMat) gave DFT its first guesses, and found no other low minimum by pushing the atoms around this vacancy. Also relaxed: O1, 0.74 eV higher (its largest move is Na's 0.19 Å and its highest filled level lies about 2.0 eV above the valence band)."]}, "run_times": {"this_property": ["The learned potential PET-OMat, relaxations of a supercell with a vacancy (83 atoms, 2 defect positions): 1.7 min on 16 vCPUs (AMD EPYC).", "r²SCAN relaxation in a fixed cell, 3 runs (4 k-points): from 31 s (83 atoms, 5 steps) to 43 s (84 atoms, 5 steps) on 16 vCPUs (Intel Xeon), summing to 1.8 min.", "r²SCAN single point, 6 runs (83 atoms, spin-polarised): from 3.2 min (4 k-points) to 8.6 min (16 k-points) on 16 vCPUs (Intel Xeon), summing to 28 min.", "r²SCAN relaxation in a fixed cell, 2 runs (83 atoms, 4 k-points, spin-polarised): 9.7 min (8 steps) and 17 min (9 steps) on 16 vCPUs (Intel Xeon).", "r²SCAN single point, 2 runs (14 atoms): 7 s (24 k-points) and 11 s (96 k-points) on 4 vCPUs (AMD EPYC).", "r²SCAN single point, 4 runs (83 atoms, 4 k-points, spin-polarised): 45 s to 3.0 min each on 16 vCPUs (Intel Xeon), summing to 7.4 min.", "Together these used 18 vCPU-hours.", "Its runs, timed or not, include those on the perfect crystal, but not any shared ones behind its element's energy."]}}